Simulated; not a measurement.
{"formula": "Sc5AgZn4", "space_group": "P4/mmm", "property": "relaxed structure and formation energy", "method": {"name": "r²SCAN", "program": "dft", "known_error": "On alloys and other crystals with few anions or none in our tests, it missed measured formation enthalpies by 0.05 eV per atom and volumes by 1.5% on average. Its competing phases and elements may have used any of our builds. Put on one zero, their energies agreed within 0.13 meV per atom in nine of ten, but about one magnetic run in fifty ended in another state."}, "notes": ["A learned potential took the relaxation's first steps, and DFT finished it. No distortion of lower symmetry was looked for, except any that an order of spins or orbitals brings, so the crystal may be unstable against one.", "The hull is built from a list of measured and predicted phases of these elements, in the same method. Most of those were relaxed by a learned potential and then loosely by DFT, which in a few left the potential's cell as it was.", "In our tests the cohesive energies of 22 transition metals missed by 0.4 eV per atom on average, and a compound carries its elements' errors in proportion.", "The states at the Fermi level are averaged over about 0.1 eV.", "A label such as Sc1 counts that element's sites, in the structure's order.", "The formation energy is relative to hcp Sc (ferromagnetic in r²SCAN, unlike the real metal; the moments lower that metal by about 40 meV per Sc atom), fcc Ag and hcp Zn.", "Our list of phases has no other structure of this formula, so none was compared."], "structure": {"cell": {"a": 3.346, "c": 16.751}, "sites": [["Sc", "1a", 0, 0, 0], ["Sc", "2g", 0, 0, 0.1977], ["Sc", "2g", 0, 0, 0.3949], ["Ag", "1d", 0.5, 0.5, 0.5], ["Zn", "2h", 0.5, 0.5, 0.0996], ["Zn", "2h", 0.5, 0.5, 0.2953]], "relaxed_in": "r²SCAN", "before_relaxation": {"source": "a calculated one from the Alexandria database", "space_group": "P4/mmm", "cell": {"a": 3.372, "c": 16.784}, "sites": [["Sc", "1a", 0, 0, 0], ["Sc", "2g", 0, 0, 0.1982], ["Sc", "2g", 0, 0, 0.3949], ["Ag", "1d", 0.5, 0.5, 0.5], ["Zn", "2h", 0.5, 0.5, 0.0996], ["Zn", "2h", 0.5, 0.5, 0.2953]]}}, "values": {"formation_energy_eV_per_atom": -0.381, "energy_above_hull_meV_per_atom": 0, "cohesive_energy_eV_per_atom": 3.27, "band_gap_eV": 0.0, "states_at_fermi_level_per_eV_per_atom": 0.74, "unenhanced_sommerfeld_coefficient_mJ_per_K2_per_mol_of_atoms": 1.74, "density_g_per_cm3": 5.26, "volume_Å3_per_atom": 18.75, "magnetic_order": "none", "dimensions_of_bonding": 3, "is_polar": false, "nearest_neighbours_Å": {"Sc–Zn": 2.88, "Sc–Ag": 2.95}, "neighbours": {"Sc1": "8 Zn at 2.89 Å and 6 Sc (2 at 3.31 and 4 at 3.35 Å)", "Sc2": "8 Zn at 2.88 Å and 6 Sc (1 at 3.30, 1 at 3.31 and 4 at 3.35 Å)", "Sc3": "4 Zn at 2.89 Å, 4 Ag at 2.95 Å and 6 Sc (1 at 3.30, 4 at 3.35 and 1 at 3.52 Å)", "Ag": "8 Sc at 2.95 Å, 4 Ag at 3.35 Å and 2 Zn at 3.43 Å", "Zn1": "8 Sc (4 at 2.88 and 4 at 2.89 Å) and 6 Zn (1 at 3.28, 1 at 3.34 and 4 at 3.35 Å)", "Zn2": "8 Sc (4 at 2.88 and 4 at 2.89 Å), 5 Zn (1 at 3.28 and 4 at 3.35 Å) and 1 Ag at 3.43 Å"}, "lowest_mixture_of_other_formulas": [{"formula": "Sc3AgZn2", "space_group": "P4/mmm", "share_of_atoms": 0.6, "formation_energy_eV_per_atom": -0.363, "structure_is_from": "Alexandria"}, {"formula": "ScZn", "space_group": "Pm-3m", "share_of_atoms": 0.4, "formation_energy_eV_per_atom": -0.407, "structure_is_from": "the Materials Project"}], "energy_above_that_mixture_meV_per_atom": 0}, "notes_on_the_results": {"notes": ["The relaxed crystal is itself among the listed phases, one from Alexandria.", "No lower state came from starting with parallel or opposed spins."]}, "run_times": {"relaxation_and_ground_state": ["The learned potential PET-MAD, first guess at the structure, which DFT may not use (10 atoms): 13 s on 4 vCPUs (AMD EPYC).", "r²SCAN single point, 14 runs (10 atoms): from 6 s (256 k-points, light settings) to 32 s (256 k-points, spin-polarised, light settings) on 4 vCPUs (AMD EPYC), summing to 4.6 min.", "r²SCAN single point, 4 runs (20 atoms, 128 k-points, spin-polarised, light settings): 12 to 16 s each on 16 vCPUs (AMD EPYC), summing to 58 s.", "r²SCAN relaxation, 2 runs (10 atoms): 11 s (256 k-points, 5 steps) and 13 s (484 k-points, 4 steps) on 16 vCPUs (AMD EPYC).", "r²SCAN single point with band energies (10 atoms, 288 k-points, bands at 141 k-points): 11 s on 16 vCPUs (AMD EPYC).", "Together these used 44 vCPU-minutes."]}}